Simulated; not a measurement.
{"formula": "Gd2Cu2O2SeS", "space_group": "P4mm", "property": "Mössbauer parameters", "of": {"nucleus": "155Gd"}, "method": {"name": "r²SCAN", "program": "dft", "known_error": "In our tests its isomer shifts missed 17 measured ones by 0.02 mm/s on average, of a range of 0.7."}, "notes": ["The parameters are for atoms at rest. Velocities are for the γ ray of 86.5 keV. The coupling is eQVzz, for the ground level's tabulated quadrupole moment Q of +1270 mb (Stone, IAEA, INDC(NDS)-0833, 2021). A site's number counts its element's sites in the structure's order.", "The isomer shift is against a source in SmPd₃, from the density at the nucleus by a straight line that is fitted to the measured shifts of 17 sites. Thirteen of those sites are in closely related silicides, and none is in an oxide. In our tests on three metals, Vzz was 0.4 to 1.6 times the measured one.", "Spin–orbit coupling is left out, which can move the gradients at and beside Gd. In our tests it moved some heavy elements' by next to nothing, and Bi's in Bi₂Se₃ by over half.", "The gradients are those of the magnetic state, whose order, uneven filling of the orbitals or slight distortion can give a site a gradient or an asymmetry that the structure's symmetry forbids.", "The remaining notes are on the crystal's structure and ground state.", "The gap in r²SCAN is typically 20 to 30% too narrow, by our tests.", "r²SCAN can choose the wrong magnetic order, or give one to a crystal that really has none."], "caution": "The crystal's structure or ground state is in some doubt; see the notes after the results.", "values": {"sites": {"Gd1": {"isomer_shift_mm_per_s": 0.52, "quadrupole_coupling_mm_per_s": 5.42, "Vzz_1e21_V_per_m2": 12.3, "asymmetry": 0, "Vzz_axis": "along c"}, "Gd2": {"isomer_shift_mm_per_s": 0.52, "quadrupole_coupling_mm_per_s": 5.66, "Vzz_1e21_V_per_m2": 12.9, "asymmetry": 0, "Vzz_axis": "along c"}}, "mean_isomer_shift_mm_per_s": 0.52}, "structure": {"cell": {"a": 3.876, "c": 8.567}, "sites": [["Gd", "1a", 0, 0, 0], ["Gd", "1b", 0.5, 0.5, 0.2728], ["Cu", "2c", 0.5, 0, 0.6579], ["O", "2c", 0.5, 0, 0.1363], ["Se", "1a", 0, 0, 0.4673], ["S", "1b", 0.5, 0.5, 0.8157]], "relaxed_in": "r²SCAN", "starting_structure": "a calculated one from the Open Quantum Materials Database"}, "ground_state": {"method": "r²SCAN", "program": "dft", "energy_above_hull_meV_per_atom": 22, "magnetic_order": "ferrimagnetic", "kind_of_order_is_decided_in_this_method": false}, "notes_on_the_results": {"notes": ["No hyperfine field is given, since in our tests at Eu and Gd its contact part was 3 to 8 times the whole measured field.", "The remaining notes are on the crystal's structure and ground state.", "The magnetic order is undecided, since the lowest states are too close to rank with confidence. Its opposed Gd moments are equal, as in an antiferromagnet, and it counts as ferrimagnetic only because no symmetry relates their sites."]}, "run_times": {"this_property": ["r²SCAN single point with electric field gradients (8 atoms, 392 k-points, spin-polarised): 35 s on 4 vCPUs (AMD EPYC)."]}}